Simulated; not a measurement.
{"formula": "Ba2ScInSe5", "space_group": "Cmc2_1", "property": "effective masses", "method": {"name": "r²SCAN+rVV10 without spin–orbit coupling or phonons, as the bare bands' conductivity masses, averaged over each edge's carriers at 300 K", "program": "The DFT code and BoltzTraP2 26.3.1", "known_error": "In our tests against HSE06 with spin–orbit coupling, r²SCAN's mean masses were 8% off for the electrons of 12 semiconductors and 13% off for the holes of nine, which were mostly too light."}, "notes": ["A carrier's mass is the harmonic mean over directions.", "The distance to the next band is the least at one k-point, among the states within 0.1 eV of the edge.", "Spin–orbit coupling on its heavy atoms can change the masses markedly.", "The remaining notes are on the crystal's structure and ground state.", "The gap in r²SCAN+rVV10 is typically 20 to 30% too narrow, by our tests."], "structure": {"cell": {"a": 4.192, "b": 18.625, "c": 13.234}, "sites": [["Ba", "4a", 0, 0.1187, 0], ["Ba", "4a", 0, 0.1349, 0.3726], ["Sc", "4a", 0, 0.2126, 0.665], ["In", "4a", 0, 0.4458, 0.2442], ["Se", "4a", 0, 0.0541, 0.629], ["Se", "4a", 0, 0.2908, 0.0343], ["Se", "4a", 0, 0.3096, 0.3084], ["Se", "4a", 0, 0.3511, 0.683], ["Se", "4a", 0, 0.4952, 0.9155]], "relaxed_in": "r²SCAN+rVV10", "starting_structure": "a calculated one from the Alexandria database"}, "values": {"electron_mass_mₑ": 0.41, "electron_masses_by_direction_mₑ": {"along a": 0.24, "along c": 0.42, "along b": 1.7}, "electron_density_of_states_mass_mₑ": 0.52, "effective_density_of_conduction_states_at_300_K_per_cm3": 9.5e+18, "conduction_bottom_at": "Γ", "distance_to_the_next_conduction_band_eV": 0.14, "hole_mass_mₑ": 1.3, "hole_masses_by_direction_mₑ": {"along b": 0.7, "along c": 2.1, "along a": 2.8}, "hole_density_of_states_mass_mₑ": 1.5, "effective_density_of_valence_states_at_300_K_per_cm3": 4.8e+19, "valence_top_at": "Γ", "distance_to_the_next_valence_band_eV": 0.03}, "ground_state": {"method": "r²SCAN+rVV10", "program": "dft", "energy_above_hull_meV_per_atom": 2, "magnetic_order": "none"}, "run_times": {"this_property": ["r²SCAN+rVV10 single point with band energies, 6 runs (18 atoms, 20 k-points): from 15 s (bands at 28 k-points) to 2.2 min (bands at 320 k-points) on 16 vCPUs (AMD EPYC), summing to 7.3 min.", "BoltzTraP2, band interpolation and Boltzmann transport (18 atoms, 9 bands, 410 irreducible k-points): 16 s on 4 vCPUs (AMD EPYC).", "Together these used 2.0 vCPU-hours."]}}